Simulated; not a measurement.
{"formula": "Cs2RbBi", "space_group": "P6_3/mmc", "property": "orbital make-up of the electronic states", "method": {"name": "r²SCAN+rVV10, with Löwdin's projections of the states", "program": "our DFT code", "known_error": "In our tests on 61 crystals, our DFT code and VASP agreed within 0.05 eV on a centre and 1 point on a share nine times in ten, but another choice of orbitals often changes a share by 10 to 60% of itself, and typically moves a centre by 0.1 eV, or by 0.3 for an early metal's d and 0.7 for a metal's p."}, "notes": ["Our DFT code projects the states on free atoms' orbitals, made orthogonal by Löwdin's method, and our own script averages over energy, so counts and shares are approximate.", "A shell's centre is the mean energy of the middle 80% of its filled states, over all its element's atoms, and its marks are the means around their 10% and 90% points. Its count includes its share of the bonds, so a formally empty shell has one too.", "Energies are from the valence-band top, and states are counted down to −17 eV. A shell may have gaps between its marks, so its centre is a mean and needn't be a level. Weight in a distant band can pull a mark far out, and the centre too.", "The shares of the highest filled and the lowest empty state are means over any states that are degenerate with them. Those within 0.3 eV can differ, since a flatter band nearby can outweigh that state.", "The empty d shell of Cs isn't projected on, so the other atoms' shares take in part of that weight.", "These states are calculated without spin–orbit coupling, which would split Bi 6p, Cs 5p and Rb 4p, and could mix or swap the make-up of the band edges.", "The remaining notes are on the crystal's structure and ground state.", "Without spin–orbit coupling, the gap in r²SCAN+rVV10 of a compound of Pb, Bi or Po can be far wider than the real one, as it is in PbTe and Bi₂Te₃.", "With spin–orbit coupling a gap in r²SCAN+rVV10 is usually too narrow, so it needn't be nearer the real one than the gap without."], "caution": "Some of these results are doubtful; see the notes after them.", "values": {"filled_shells": {"Cs 5p": {"electrons_per_atom": 6.0, "centre_eV": -10.03, "lower_mark_eV": -10.4, "upper_mark_eV": -9.7}, "Rb 4p": {"electrons_per_atom": 6.0, "centre_eV": -12.4, "lower_mark_eV": -12.5, "upper_mark_eV": -12.3}, "Bi 6s": {"electrons_per_atom": 1.8, "centre_eV": -8.91, "lower_mark_eV": -9.7, "upper_mark_eV": -8.8}, "Bi 6p": {"electrons_per_atom": 4.7, "centre_eV": -0.4, "lower_mark_eV": -0.8, "upper_mark_eV": -0.1}}, "shares_within_0.3_eV_of_the_valence_band_top_percent": {"Bi 6p": 89, "the rest": 11}, "shares_within_0.3_eV_of_the_conduction_band_bottom_percent": {"Bi 6p": 14, "Bi 6s": 12, "the rest": 74}, "shares_of_the_highest_filled_state_percent": {"Bi 6p": 94, "the rest": 6}, "shares_of_the_lowest_empty_state_percent": {"Bi 6s": 15, "the rest": 85}}, "structure": {"cell": {"a": 6.466, "c": 11.914}, "sites": [["Cs", "4f", "1/3", "2/3", 0.5841], ["Rb", "2b", 0, 0, 0.25], ["Bi", "2c", "1/3", "2/3", 0.25]], "relaxed_in": "r²SCAN+rVV10", "starting_structure": "a calculated one, made by putting other elements into a structure from the Materials Project or the Crystallography Open Database and relaxing it with the learned potential PET-OMat"}, "ground_state": {"method": "r²SCAN+rVV10", "program": "our DFT code", "energy_above_hull_meV_per_atom": 15, "magnetic_order": "none"}, "notes_on_the_results": {"notes": ["The highest energy at which Cs 5p holds most of the states is −9.63 eV, and the next band begins 0.50 eV above that. The highest energy at which Rb 4p holds most of the states is −12.28 eV, and the next band begins 1.75 eV above that.", "The rest of the states lies in shells that aren't named, such as most elements' outer s, or in no orbital, as between the atoms. At the conduction-band bottom it is so large that the named shells are a poor description. Most metals' empty p shells aren't projected on, so their neighbours' counts and shares take in part of that weight.", "The remaining notes are on the crystal's structure and ground state.", "Spin–orbit coupling takes the ground state's density of states at the Fermi level from 0.00 to 0.95 per eV per atom."]}, "run_times": {"this_property": ["Our DFT code, r²SCAN+rVV10 single point with density of states (8 atoms, 108 k-points, 500-point k-mesh for the density of states): 20 s on 16 vCPUs (Intel Xeon)."]}}